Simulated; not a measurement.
{"formula": "LaMg5Pd2", "space_group": "Immm", "property": "orbital make-up of the electronic states", "method": {"name": "r²SCAN, with Löwdin's projections of the states", "program": "our DFT code", "known_error": "In our tests on 61 crystals, our DFT code and VASP agreed within 0.05 eV on a centre and 1 point on a share nine times in ten, but another choice of orbitals often changes a share by 10 to 60% of itself, and typically moves a centre by 0.1 eV, or by 0.3 for an early metal's d and 0.7 for a metal's p."}, "notes": ["Our DFT code projects the states on free atoms' orbitals, made orthogonal by Löwdin's method, and our own script averages over energy, so counts and shares are approximate.", "A shell's centre is the mean energy of the middle 80% of its filled states, over all its element's atoms, and its marks are the means around their 10% and 90% points. Its count includes its share of the bonds, so a formally empty shell has one too.", "Energies are from the Fermi level, and states are counted down to −12 eV, or −17 for La 5d. A shell may have gaps between its marks, so its centre is a mean and needn't be a level. Weight in a distant band can pull a mark far out, and the centre too.", "Densities of states are of both spins, and are converged to about 5%, except beside narrow peaks and in dips. Those at the Fermi level are averaged over about 0.1 eV, so beside a steep edge they take in its tail.", "The d shell of La is wide enough to take in part of the neighbours' states, so its weight in the filled states and at the Fermi level can be too high.", "The f shell of La is empty in the free atom, so its count is mixed in from other states, and its weight in the filled states and at the Fermi level depends much on the projection."], "caution": "Some of these results are doubtful; see the notes after them.", "structure": {"cell": {"a": 4.235, "b": 8.287, "c": 10.064}, "sites": [["La", "2a", 0, 0, 0], ["Mg", "2d", 0.5, 0, 0.5], ["Mg", "8l", 0, 0.1838, 0.3383], ["Pd", "4j", 0.5, 0, 0.2338]], "relaxed_in": "r²SCAN", "starting_structure": "a calculated one from the Alexandria database"}, "values": {"filled_shells": {"La 5d": {"electrons_per_atom": 2.4, "centre_eV": -1.8, "lower_mark_eV": -4.1, "upper_mark_eV": -0.2}, "La 4f": {"electrons_per_atom": 0.2, "centre_eV": -1.59, "lower_mark_eV": -3.5, "upper_mark_eV": -0.1}, "Pd 4d": {"electrons_per_atom": 9.6, "centre_eV": -3.36, "lower_mark_eV": -3.9, "upper_mark_eV": -2.6}}, "states_at_the_fermi_level_per_eV_per_atom": 0.57, "mean_states_per_eV_per_atom_in_ranges_from_the_fermi_level": {"−1.5 to 0 eV": 0.42, "−0.3 to 0 eV": 0.56, "0 to 0.3 eV": 0.54, "0 to 1.5 eV": 0.53}, "shares_at_the_fermi_level_percent": {"La 5d": 29, "Pd 4d": 6, "La 4f": 3, "the rest": 63}, "states_at_the_fermi_level_per_eV_per_atom_of_its_element": {"La 5d": 1.3, "La 4f": 0.12, "Pd 4d": 0.13}}, "ground_state": {"method": "r²SCAN", "program": "our DFT code", "energy_above_hull_meV_per_atom": 23, "magnetic_order": "none"}, "notes_on_the_results": {"notes": ["Within 1.5 eV of the Fermi level the density of states, per eV and atom and averaged over about 0.1 eV, is highest (0.61) at +0.50 eV. Within 1.5 eV of the Fermi level it is lowest (0.30) at −1.10 eV.", "The rest of the states lies in shells that aren't named, such as most elements' outer s, or in no orbital, as between the atoms. At the Fermi level it is so large that the named shells are a poor description. Most metals' empty p shells aren't projected on, so their neighbours' counts and shares take in part of that weight."]}, "run_times": {"this_property": ["Our DFT code, r²SCAN single point with density of states (8 atoms, 10×10×10 k-mesh, 17×17×17 k-mesh for the density of states): 37 s on 16 vCPUs (AMD EPYC)."]}}